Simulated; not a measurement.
{"formula": "Ba4AgBi", "space_group": "C2/c", "property": "plasma frequency and Fermi velocity", "method": {"name": "r²SCAN", "program": "The DFT code and BoltzTraP2 26.3.1", "known_error": "In our tests on 28 metals, its plasma frequencies missed the measured ones by 13% in the median and were mostly too high, most of all in the magnets Fe and FeSn, at 1.7 and 2.6 times the measured."}, "notes": ["BoltzTraP2 interpolated the bands from 2104 irreducible k-points. The sums over the Fermi surface are at 300 K, without spin–orbit coupling. The plasma frequency is Drude's, unscreened. All electrons are taken to have one mean free path λ, which isn't calculated. Correlations that make electrons heavier are left out.", "These are the figures of the magnetic order that is given, and can change much with that order.", "The remaining notes are on the crystal's structure and ground state.", "r²SCAN can give a metal moments that are too large, or that the real one lacks, and can choose the wrong order."], "structure": {"cell": {"a": 11.151, "b": 15.885, "c": 8.214, "beta": 128.18}, "sites": [["Ba", "8f", 0.1268, 0.1878, 0.1101], ["Ba", "8f", 0.2052, 0.4499, 0.2682], ["Ag", "4e", 0, 0.9976, 0.25], ["Bi", "4e", 0, 0.6365, 0.25]], "relaxed_in": "r²SCAN", "starting_structure": "a calculated one from the Alexandria database"}, "values": {"plasma_frequency_eV": 1.37, "rms_fermi_velocity_1e5_m_per_s": 2.26, "resistivity_times_mean_free_path_1e-16_ohm_m2": 63.9, "lowest_plasma_frequency_eV": 0.96, "highest_plasma_frequency_eV": 1.65, "resistivity_times_mean_free_path_along_best_axis_1e-16_ohm_m2": 47.7, "resistivity_times_mean_free_path_along_worst_axis_1e-16_ohm_m2": 116, "spin_polarisation_of_current_percent": 3}, "ground_state": {"method": "r²SCAN", "program": "dft", "energy_above_hull_meV_per_atom": 81, "magnetic_order": "ferromagnetic"}, "notes_on_the_results": {"notes": ["The plasma frequency is 1.65 eV at 20° from a, 1.39 at 20° from the normal to the ab plane and 0.96 along b, with a root mean square of 1.37.", "The resistivity times λ is 47.7 × 10⁻¹⁶ Ω m² at 20° from a, 57.6 at 20° from the normal to the ab plane and 116 along b, with a harmonic mean of 63.9.", "The mean plasma frequency is 0.98 eV for the majority spin and 0.95 eV for the minority spin, which add in squares. In these sums the two spins have 0.36 and 0.30 states per eV and atom, with root-mean-square velocities of 2.20 and 2.33 × 10⁵ m/s. With one relaxation time, the current's spin polarisation is 3%, in favour of the majority spin."]}, "run_times": {"this_property": ["r²SCAN single point with band energies, 12 runs (12 atoms, 175 k-points, spin-polarised): from 66 s (bands at 48 k-points) to 2.3 min (bands at 701 k-points) on 16 vCPUs (AMD EPYC), summing to 23 min.", "BoltzTraP2, band interpolation and Boltzmann transport, 5 runs (12 atoms, 17 bands): from 4 s (48 irreducible k-points) to 25 s (2,104 irreducible k-points) on 4 vCPUs (AMD EPYC), summing to 45 s.", "Together these used 6.1 vCPU-hours."]}}